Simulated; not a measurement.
{"formula": "MnO2", "space_group": "Fd-3m", "property": "phonon spectrum", "method": {"name": "harmonic phonons by finite displacements in r²SCAN+U", "program": "The DFT code for the forces and phonopy 4.13 for the interpolation, with our own scripts for the force constants and sums", "known_error": "In our tests of r²SCAN on magnetic insulators, mostly with a U, the highest optical frequency at Γ, without any longitudinal shift, was typically 1% from the measured one and at worst 35% (17 crystals), and the entropy, which lacks the spins' part, up to 22% too low (4)."}, "notes": ["The force constants are from frozen waves at 3 distinct wavevectors, on a superlattice that is at least 11 Å across.", "The LO–TO splitting is from Born charges and ε∞ found by perturbation theory with PBEsol+U, on the crystal as relaxed in PBEsol+U, with a U of 3.9 eV on Mn, so the longitudinal modes and the highest frequency are less sure than the rest.", "The optical frequencies at Γ are without the shift of the longitudinal modes.", "The sums over the modes are given whether or not the crystal survives to each temperature, and leave out anharmonicity, thermal expansion and the spins' part.", "An instability between the calculated wavevectors could be missed, as could a weak one to a uniform strain.", "The Debye temperature is that of a Debye spectrum with the same mean frequency, and can lie far from the usual one, which rests on the sound waves.", "The dispersion's lines are in the reciprocal axes of the conventional cell, and run from Γ up to the wave that doubles the primitive cell. A point with * is interpolated, which is least sure for the lowest branches, and can make a real mode imaginary. At ζ = 0 the longitudinal modes have their shift for that direction.", "The remaining notes are on the crystal's structure and ground state.", "In our tests on oxides, the gap in r²SCAN with a U missed measured ones by 0.5 eV on average, and was about as often too wide as too narrow.", "r²SCAN+U can choose the wrong magnetic order, or give one to a crystal that really has none."], "caution": "The crystal's structure or ground state is in some doubt; see the notes after the results.", "structure": {"origin_choice": 2, "cell": {"a": 8.07}, "sites": [["Mn", "16c", 0, 0, 0], ["O", "32e", 0.2356, 0.2356, 0.2356]], "relaxed_in": "r²SCAN+U (U = 1.7 eV on Mn)", "starting_structure": "a calculated one from the Materials Project"}, "values": {"has_imaginary_modes": false, "highest_frequency_cm-1": 680, "optical_frequencies_at_gamma_cm-1": [178, 178, 178, 327, 327, 354, 354, 354, 453, 453, 453, 459, 459, 459, 463, 463, 463, 479, 479, 479, 514, 514, 518, 518, 538, 610, 610, 610, 632, 632, 632, 632, 645], "highest_longitudinal_frequency_at_gamma_cm-1": 656, "frequencies_at_zone_boundary_cm-1": {"L": [85, 85, 158, 192, 213, 213, 278, 278, 348, 351, 351, 430, 449, 449, 460, 460, 481, 481, 482, 488, 496, 511, 511, 521, 521, 548, 548, 591, 591, 607, 607, 616, 624, 632, 666, 680], "X": [108, 108, 190, 190, 238, 238, 262, 262, 309, 309, 435, 435, 435, 435, 459, 459, 463, 463, 497, 497, 514, 514, 515, 515, 549, 549, 585, 585, 590, 590, 621, 621, 622, 622, 657, 657]}, "dispersion_cm-1": {"(ζ, 0, 0)": {"ζ = 0": [0, 0, 0, 178, 178, 178, 327, 327, 354, 354, 379, 453, 453, 459, 459, 459, 463, 463, 463, 479, 479, 479, 514, 514, 518, 518, 538, 610, 610, 610, 614, 631, 632, 632, 645, 656], "ζ = 1/2*": [88, 88, 132, 177, 177, 206, 303, 308, 333, 333, 393, 443, 443, 453, 453, 460, 461, 481, 484, 484, 506, 511, 514, 514, 518, 524, 533, 599, 599, 617, 622, 626, 631, 631, 646, 661], "ζ = 1": [108, 108, 190, 190, 238, 238, 262, 262, 309, 309, 435, 435, 435, 435, 459, 459, 463, 463, 497, 497, 514, 514, 515, 515, 549, 549, 585, 585, 590, 590, 621, 621, 622, 622, 657, 657]}, "(ζ, ζ, 0)": {"ζ = 0": [0, 0, 0, 178, 178, 178, 327, 327, 354, 354, 379, 453, 453, 459, 459, 459, 463, 463, 463, 479, 479, 479, 514, 514, 518, 518, 538, 610, 610, 610, 614, 631, 632, 632, 645, 656], "ζ = 1/2*": [96, 133, 154, 168, 190, 229, 257, 296, 342, 347, 380, 434, 445, 450, 454, 458, 479, 483, 484, 488, 511, 511, 515, 519, 519, 530, 552, 588, 601, 608, 611, 620, 624, 641, 658, 661], "ζ = 1": [108, 108, 190, 190, 238, 238, 262, 262, 309, 309, 435, 435, 435, 435, 459, 459, 463, 463, 497, 497, 514, 514, 515, 515, 549, 549, 585, 585, 590, 590, 621, 621, 622, 622, 657, 657]}, "(ζ, ζ, ζ)": {"ζ = 0": [0, 0, 0, 178, 178, 178, 327, 327, 354, 354, 379, 453, 453, 459, 459, 459, 463, 463, 463, 479, 479, 479, 514, 514, 518, 518, 538, 610, 610, 610, 614, 631, 632, 632, 645, 656], "ζ = 1/4*": [63, 63, 129, 169, 191, 191, 308, 308, 351, 351, 368, 441, 448, 448, 461, 461, 473, 473, 480, 480, 502, 502, 511, 515, 515, 526, 526, 605, 605, 611, 621, 621, 628, 630, 655, 669], "ζ = 1/2": [85, 85, 158, 192, 213, 213, 278, 278, 348, 351, 351, 430, 449, 449, 460, 460, 481, 481, 482, 488, 496, 511, 511, 521, 521, 548, 548, 591, 591, 607, 607, 616, 624, 632, 666, 680]}}, "density_of_states": {"bin_width_cm-1": 40, "percent_of_modes": [0, 1, 3, 3, 5, 4, 3, 3, 5, 2, 4, 16, 18, 7, 6, 14, 6]}, "mean_frequency_cm-1": 445, "mean_frequency_by_element_cm-1": {"Mn": 341, "O": 498}, "debye_temperature_of_the_mean_frequency_K": 854, "widest_gap_cm-1": 0, "zero_point_energy_meV_per_atom": 82.8, "vibrational_free_energy_meV_per_atom": {"50 K": 83, "100 K": 82, "200 K": 77, "298 K": 67, "600 K": 3, "1000 K": -136}, "vibrational_entropy_J_per_K_mol_atoms": {"50 K": 0.4, "100 K": 2.1, "200 K": 7.2, "298 K": 13.0, "600 K": 27.1, "1000 K": 39.0}, "isochoric_heat_capacity_J_per_K_mol_atoms": {"50 K": 1.1, "100 K": 4.0, "200 K": 11.7, "298 K": 17.0, "600 K": 22.5, "1000 K": 24.0}, "isochoric_specific_heat_at_298_K_J_per_g_K": 0.585, "mean_on_site_force_constant_N_per_m": {"Mn": 465, "O": 249}, "rms_displacement_along_one_axis_at_298_K_Å": {"Mn": 0.059, "O": 0.069}, "rms_displacement_along_one_axis_at_0_K_Å": {"Mn": 0.035, "O": 0.05}}, "measured": ["Measured on MnO2 (pyrolusite, P42/mnm): heat capacity 54.14 J/(mol K) (298 K).", "Measured on MnO2 (rutile, P42/mnm): heat capacity 54.02 J/(mol K) (298 K).", "Measured on MnO2 (phase not stated): heat capacity 54.1 J/(mol K) (298 K).", "Measured: highest zone-centre phonon 640 cm⁻¹ (lambda, delithiated spinel, powder, ex situ Raman mapping).", "Measured on MnO2 (pyrolusite, β, P42/mnm): standard entropy 53.05 J/(mol K).", "Measured on MnO2 (pyrolusite, P42/mnm): standard entropy 53 J/(mol K) (298 K).", "Measured on MnO2 (P42/mnm): standard entropy 53.1 J/(mol K) (298.15 K, evaluated compilation)."], "ground_state": {"method": "r²SCAN+U", "program": "dft", "energy_above_hull_meV_per_atom": 67, "magnetic_order": "ferromagnetic"}, "notes_on_the_results": {"notes": ["The zone's boundary is listed only where a wave doubles the cell. The softest mode there has 65% of its kinetic energy on Mn and 35% on O, and moves the atoms mostly across the wavevector. O moves furthest.", "The spectrum has no gap wider than 6 cm⁻¹.", "The forces are those of its calculated ferromagnetic order at 0 K.", "The remaining notes are on the crystal's structure and ground state.", "The crystal lies 67 meV per atom above another structure of this formula, a measured one (COD 1514234) in space group P4_2/mnm.", "The gap depends on the magnetic order: on the k-points of the final runs in r²SCAN+U, an order with opposed spins at +4.6 meV per Mn has a gap about 0.4 eV wider than the given order's."]}, "run_times": {"this_property": ["r²SCAN+U single point (12 atoms, 6×6×6 k-mesh, spin-polarised): 13 s on 4 vCPUs (AMD EPYC).", "r²SCAN+U single point, 12 runs (spin-polarised): from 17 s (12 atoms, 6×6×6 k-mesh) to 40 s (24 atoms, 108 k-points) on 16 vCPUs (AMD EPYC), summing to 6.1 min.", "PBEsol+U single point, 2 runs (12 atoms, spin-polarised): 8 s (4×4×4 k-mesh) and 12 s (7×7×7 k-mesh) on 4 vCPUs (AMD EPYC).", "PBEsol+U relaxation (12 atoms, 4×4×4 k-mesh, spin-polarised, 5 steps): 12 s on 4 vCPUs (AMD EPYC).", "PBEsol+U single point with band energies, 3 runs (12 atoms, 7×7×7 k-mesh, spin-polarised): from 10 s (bands at 6 k-points) to 18 s (bands at 34 k-points) on 4 vCPUs (AMD EPYC), summing to 42 s.", "PBEsol+U DFPT permittivity and Born charges with their ground state (12 atoms, 5×5×5 k-mesh, further k-points of its own for the field's response, spin-polarised): 13 s on 16 vCPUs (AMD EPYC).", "phonopy, phonon spectrum and thermal properties from given force constants (12 atoms): 3 s on 4 vCPUs (AMD EPYC).", "phonopy, phonon density of states from given force constants (12 atoms): 2 s on 4 vCPUs (AMD EPYC).", "phonopy, phonon dispersion from given force constants (12 atoms): 2 s on 4 vCPUs (AMD EPYC).", "Together these used 1.8 vCPU-hours."]}}